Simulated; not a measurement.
{"formula": "SrLa2Ru", "space_group": "P-3m1", "property": "relaxed structure and formation energy", "method": {"name": "r²SCAN", "program": "dft", "known_error": "On alloys and other crystals with few anions or none in our tests, it missed measured formation enthalpies by 0.05 eV per atom and volumes by 1.5% on average. Its competing phases and elements may have used any of our builds. Put on one zero, their energies agreed within 0.13 meV per atom in nine of ten, but about one magnetic run in fifty ended in another state."}, "notes": ["A learned potential took the relaxation's first steps, and DFT finished it. No distortion of lower symmetry was looked for, except any that an order of spins or orbitals brings, so the crystal may be unstable against one.", "The hull is built from a list of measured and predicted phases of these elements, in the same method. Most of those were relaxed by a learned potential and then loosely by DFT, which in a few left the potential's cell as it was.", "In our tests the cohesive energies of 22 transition metals missed by 0.4 eV per atom on average, and a compound carries its elements' errors in proportion.", "The states at the Fermi level are averaged over about 0.1 eV.", "The formation energy is relative to fcc Sr (ferromagnetic in r²SCAN, unlike the real metal; the moments lower that metal by about 8 meV per Sr atom), double hcp La and hcp Ru.", "Our list of phases has no other structure of this formula, so none was compared."], "caution": "Some of these results are doubtful; see the notes after them.", "structure": {"cell": {"a": 4.227, "c": 9.817}, "sites": [["Sr", "1a", 0, 0, 0], ["La", "2d", "1/3", "2/3", 0.3517], ["Ru", "1b", 0, 0, 0.5]], "relaxed_in": "r²SCAN", "before_relaxation": {"source": "a calculated one from the Alexandria database", "space_group": "P-3m1", "cell": {"a": 4.214, "c": 9.723}, "sites": [["Sr", "1a", 0, 0, 0], ["La", "2d", "1/3", "2/3", 0.3484], ["Ru", "1b", 0, 0, 0.5]]}}, "values": {"formation_energy_eV_per_atom": -0.175, "energy_above_hull_meV_per_atom": 64, "cohesive_energy_eV_per_atom": 4.16, "band_gap_eV": 0.0, "states_at_fermi_level_per_eV_per_atom": 0.65, "unenhanced_sommerfeld_coefficient_mJ_per_K2_per_mol_of_atoms": 1.54, "density_g_per_cm3": 5.1, "volume_Å3_per_atom": 37.97, "magnetic_order": "ferromagnetic", "kind_of_order_is_decided_in_this_method": true, "net_moment_μB_per_formula_unit": 0.23, "dimensions_of_bonding": 3, "is_polar": false, "nearest_neighbours_Å": {"La–Ru": 2.84, "Sr–Sr": 4.23}, "neighbours": {"Sr": "6 Sr at 4.23 Å and 6 La at 4.23 Å [cuboctahedron]", "La": "3 Ru at 2.84 Å, 9 La (3 at 3.80 and 6 at 4.23 Å) and 3 Sr at 4.23 Å", "Ru": "6 La at 2.84 Å [octahedron, angles 84 to 96°]"}, "lowest_mixture_of_other_formulas": [{"formula": "La2Ru", "space_group": "Pnma", "share_of_atoms": 0.75, "formation_energy_eV_per_atom": -0.319, "structure_is_from": "OQMD"}, {"formula": "Sr", "share_of_atoms": 0.25}], "energy_above_that_mixture_meV_per_atom": 64}, "notes_on_the_results": {"notes": ["DFT often gives a metal weak moments that the real one lacks, so this one's may not be real."]}, "run_times": {"relaxation_and_ground_state": ["The learned potential PET-MAD, first guess at the structure, which DFT may not use (4 atoms): 11 s on 4 vCPUs (AMD EPYC).", "r²SCAN single point, 6 runs: from 7 s (4 atoms, 243 k-points, light settings) to 29 s (8 atoms, 144 k-points, spin-polarised, light settings) on 4 vCPUs (AMD EPYC), summing to 91 s.", "r²SCAN single point, 2 runs (8 atoms, 144 k-points, spin-polarised, light settings): 26 to 30 s each on 16 vCPUs (AMD EPYC).", "r²SCAN relaxation (4 atoms, 243 k-points, spin-polarised, 6 steps): 31 s on 4 vCPUs (AMD EPYC).", "r²SCAN relaxation, 2 runs (4 atoms, 1,701 k-points): 21 s (6 steps) and 48 s (spin-polarised, 5 steps) on 16 vCPUs (AMD EPYC).", "r²SCAN single point with band energies (4 atoms, 1,701 k-points, bands at 192 k-points, spin-polarised): 24 s on 16 vCPUs (AMD EPYC).", "Together these used 49 vCPU-minutes."]}}